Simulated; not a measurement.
{"formula": "Co5Pd", "space_group": "C2/m", "property": "relaxed structure and formation energy", "method": {"name": "r²SCAN", "program": "dft", "known_error": "On magnetic metals in our tests, it missed measured formation enthalpies by 0.08 eV per atom and volumes by 2% on average. Its competing phases and elements may have used any of our builds. Put on one zero, their energies agreed within 0.13 meV per atom in nine of ten, but about one magnetic run in fifty ended in another state."}, "notes": ["A learned potential took the relaxation's first steps, and DFT finished it. No distortion of lower symmetry was looked for, except any that an order of spins or orbitals brings, so the crystal may be unstable against one.", "The hull is built from a list of measured and predicted phases of these elements, in the same method. Most of those were relaxed by a learned potential and then loosely by DFT, which in a few left the potential's cell as it was.", "In our tests the cohesive energies of 22 transition metals missed by 0.4 eV per atom on average, and a compound carries its elements' errors in proportion.", "The states at the Fermi level are averaged over about 0.1 eV.", "A label such as Co1 counts that element's sites, in the structure's order.", "The formation energy is relative to ferromagnetic fcc Co (lower in r²SCAN than its usual form) and fcc Pd (ferromagnetic in r²SCAN, unlike the real metal; the moments lower that metal by about 10 meV per Pd atom).", "r²SCAN puts the magnetic metals Cr, Fe and Co too low in energy beside many of their compounds, so one that has been made can seem unstable, most of all where that element is among its competing phases. In our tests, the formation energies of CoSb, Co₂P, Zr₂Co, HfCo₂, FeGe, FeSi and Cr₃Si lay about 0.1 to 0.2 eV per atom above measured ones, but those of Pt's alloys with Cr or Fe (CrPt₃, FePt, FePt₃ and Fe₃Pt) lay about as far below.", "r²SCAN can give a metal moments that are too large, or that the real one lacks, and can choose the wrong order."], "structure": {"cell": {"a": 8.067, "b": 3.551, "c": 5.133, "beta": 108.37}, "sites": [["Co", "2a", 0, 0, 0], ["Co", "4i", 0.3268, 0, 0.1552], ["Co", "4i", 0.3349, 0, 0.6815], ["Pd", "2c", 0, 0, 0.5]], "relaxed_in": "r²SCAN", "before_relaxation": {"source": "a calculated one from the Alexandria database", "space_group": "C2/m", "cell": {"a": 8.075, "b": 3.596, "c": 5.127, "beta": 108.44}, "sites": [["Co", "2a", 0, 0, 0], ["Co", "4i", 0.3265, 0, 0.154], ["Co", "4i", 0.3354, 0, 0.6829], ["Pd", "2c", 0, 0, 0.5]]}}, "values": {"formation_energy_eV_per_atom": 0.054, "energy_above_hull_meV_per_atom": 60, "cohesive_energy_eV_per_atom": 4.57, "band_gap_eV": 0.0, "states_at_fermi_level_per_eV_per_atom": 0.78, "unenhanced_sommerfeld_coefficient_mJ_per_K2_per_mol_of_atoms": 1.84, "density_g_per_cm3": 9.55, "volume_Å3_per_atom": 11.63, "magnetic_order": "ferromagnetic", "kind_of_order_is_decided_in_this_method": true, "net_moment_μB_per_formula_unit": 9.82, "dimensions_of_bonding": 3, "is_polar": false, "nearest_neighbours_Å": {"Co–Co": 2.45, "Co–Pd": 2.56}, "neighbours": {"Co1": "10 Co (6 at 2.50 and 4 at 2.54 Å) and 2 Pd at 2.57 Å [cuboctahedron]", "Co2": "10 Co at 2.45 to 2.68 Å and 2 Pd at 2.58 Å [cuboctahedron]", "Co3": "9 Co at 2.45 to 2.68 Å and 3 Pd (2 at 2.56 and 1 at 2.57 Å) [cuboctahedron]", "Pd": "12 Co (4 at 2.56, 4 at 2.57 and 4 at 2.58 Å) [cuboctahedron]"}, "shortest_distances_of_other_pairs_Å": {"Pd–Pd": 3.55}, "lowest_mixture_of_other_formulas": [{"formula": "Co", "share_of_atoms": 0.75}, {"formula": "CoPd2", "space_group": "I4/mmm", "share_of_atoms": 0.25, "formation_energy_eV_per_atom": -0.025, "structure_is_from": "Alexandria"}], "energy_above_that_mixture_meV_per_atom": 60}, "notes_on_the_results": {"notes": ["Another structure of this formula, one from Alexandria in space group P-62m, lies 7 meV per atom above the crystal."]}, "run_times": {"relaxation_and_ground_state": ["The learned potential PET-OMat, first guess at the structure, which DFT may not use (6 atoms): 9 s on 4 vCPUs (AMD EPYC).", "r²SCAN single point, 10 runs (6 atoms): from 12 s (135 k-points, spin-polarised) to 65 s (672 k-points, spin-polarised, light settings) on 4 vCPUs (AMD EPYC), summing to 5.7 min.", "r²SCAN single point, 23 runs (spin-polarised): from 11 s (12 atoms, 324 k-points, light settings) to 58 s (12 atoms, 735 k-points) on 16 vCPUs, summing to 10 min.", "r²SCAN relaxation, 5 runs (spin-polarised): from 16 s (6 atoms, 576 k-points, 6 steps) to 3.1 min (24 atoms, 144 k-points, 15 steps) on 16 vCPUs (AMD EPYC), summing to 5.5 min.", "r²SCAN single point with band energies, 2 runs (6 atoms, 1,280 k-points, spin-polarised): 21 s (bands at 437 k-points) and 21 s (bands at 436 k-points) on 16 vCPUs (AMD EPYC).", "Together these used 4.8 vCPU-hours."]}}